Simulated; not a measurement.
{"formula": "LaMgPt4Al2", "space_group": "R-3m", "property": "Bader charges", "method": {"name": "r²SCAN, with Bader's analysis of the density", "program": "our DFT code", "known_error": "In our tests on over 100 crystals, our DFT code's and VASP's mean charges of an element differed by 0.01 e in the median, and by about 0.3 e at most, in perchlorates, where our DFT code's match a calculation with all the electrons."}, "notes": ["Sites are numbered by element in the order of the structure's list, and are given only where an element's atoms differ by 0.05 e or more.", "A Bader charge is not an oxidation state: in a salt it's usually smaller, and in an alloy it also counts how the atoms share the space.", "Our own script averages the atoms' charges, and gives any maximum of the density on a bond between two like atoms of a non-metal or metalloid to those atoms.", "Electrons between the atoms, as in an electride, count as an atom's unless the density has a maximum there.", "The values leave out spin–orbit coupling."], "values": {"mean_charges_e": {"La": 1.67, "Mg": 1.63, "Pt": -1.83, "Al": 2.02}, "charges_of_unlike_sites_e": {"Pt1": -1.65, "Pt2": -2.02}, "mean_basin_volumes_Å3": {"La": 21.4, "Mg": 4.6, "Pt": 26.1, "Al": 6.3}}, "structure": {"cell": {"a": 4.29, "c": 26.902}, "sites": [["La", "3a", 0, 0, 0], ["Mg", "3b", 0, 0, 0.5], ["Pt", "6c", 0, 0, 0.1331], ["Pt", "6c", 0, 0, 0.4046], ["Al", "6c", 0, 0, 0.2354]], "relaxed_in": "r²SCAN", "starting_structure": "a calculated one from the Alexandria database"}, "ground_state": {"method": "r²SCAN", "program": "our DFT code", "energy_above_hull_meV_per_atom": 34, "magnetic_order": "none"}, "run_times": {"this_property": ["Our DFT code, r²SCAN single point with Bader charges (8 atoms, 722 k-points): 32 s on 4 vCPUs (AMD EPYC)."]}}